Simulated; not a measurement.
{"material": "amorphous SiO₂/largely crystalline HfO₂ with an oxide layer of 50% Ga and 50% Li", "family": "dipole layers between amorphous silica and largely crystalline hafnia", "design": {"dopant": "Li", "codopant": "Ga", "share": 50}, "added_cations_1e14_per_cm2": {"Ga": 3.63, "Li": 3.63}, "method": "Learned potentials made this structure. NEP89 quenched the two films, and PET-MAD relaxed them, and then, with every mass set to 25 u, melted the middle of the stack at 5000 K, held it at 3200 K for 4.5 ps, cooled it to 1400 K in 9 ps and then to 100 K, and relaxed it. r²SCAN at 500 eV (PAW, Γ point, dipole correction) then relaxed it for up to 12 steps, towards 0.12 eV/Å. Atoms tagged 0 stayed where the potentials put them, and those tagged 2 moved as one body. The undoped stacks' and crystalline oxides' values were calculated beforehand in the DFT code, with the same PAW files. A threshold shift is the vacuum step of a blank, which is the same stack with a layer of HfO₂, less this stack's.", "check_against_measurements": "This method missed its check: for six elements, differences between mean shifts were 0.32 V off, where 0.25 was allowed and predicting no change gives 0.44. That supports a large change's direction, and not its size. The other quantities are unchecked. No measured shift was compared for Ga. No measured shift was compared for Li.", "limits": "There is no silicon channel, gate metal or fixed charge, and the layer was put at the interface by hand. The potentials have no explicit long-range electrostatics. PET-MAD's energies favour large dipoles more than r²SCAN's do, so it probably exaggerates differences between layers. The slab's free faces can set its gap. The melt's height is fixed by an assumed volume for each oxide, which the added thickness mostly repeats.", "note": "This is one small glass. Its step scatters from glass to glass by 0.6 to 1.2 V, depending on the layer, so only the mean of many is a prediction. A state's shares are as the DFT code divides it among the atoms, and another division would give other shares.", "zero_of_the_shifts": "The blank only adds HfO₂ to HfO₂, which should shift nothing, yet its vacuum step lies 0.26 ± 0.05 V from that of the stack with no layer, for an unknown cause. So the zero of these shifts is unsure by about that much, and those from the blank were mostly more negative than the measured ones.", "threshold_shift_of_all_cells_V": {"mean": -0.603, "standard_error": 0.082, "cells": 127, "mean_from_the_stack_with_no_layer": -0.336}, "r2SCAN": {"vacuum_step_hafnia_less_silica_eV": -1.468, "slab_gap_eV": 3.428, "highest_filled_state_shares": {"O": 0.93, "Si": 0.06, "Hf": 0.0, "Li": 0.01, "Ga": 0.0}, "lowest_empty_state_shares": {"O": 0.4, "Si": 0.0, "Hf": 0.6, "Li": 0.0, "Ga": 0.0}, "threshold_shift_V": 0.365, "largest_force_left_eV_per_angstrom": 0.079, "dopants": {"Ga": {"effective_coordination_number": 3.98, "oxygen_bond_angstrom": 1.861, "share_of_its_oxygens_on_Si": 0.5, "share_of_its_oxygens_on_Hf": 0.57}, "Li": {"effective_coordination_number": 3.12, "oxygen_bond_angstrom": 1.982, "share_of_its_oxygens_on_Si": 0.77, "share_of_its_oxygens_on_Hf": 0.38}}, "Si_O_Si_bridges": 41, "oxygens_on_one_Si": 15, "O_O_bonds": 0}, "structure_from_the_learned_potentials": {"cell_angstrom": [10.5, 10.5, 28.0], "elements": "O Si O Si O O Si Si O Si O Si O O O O Si O O O O Si Si O O O Si O O O O O Si O O O O Si O O O O Si O O Si Si Si O O O Si O O Si O O O O O O Si Si O O O O O Si Si Si Si O O O O O Hf O Hf O Hf O O O O Hf O O O Hf O O O Hf Hf O O O O O Hf O O O Hf O O O O O Hf Hf Hf Hf Hf Hf O O Hf O O O O Hf Hf O Hf O O Hf O Hf O O O O Hf Hf Hf O O O O Li Ga O O Li Li Ga O O O Li O Ga Ga O O", "tags": "1100011110000011101010000110011010101000100101000000110010011111111111001212111211112212122112111112212212221221121221222122121222221111221212111111111111111111", "positions_angstrom": [[2.651, 1.905, 11.84], [6.063, 0.492, 10.875], [5.775, 4.204, 5.55], [0.482, 7.724, 6.193], [7.397, 4.171, 7.56], [2.993, 3.465, 9.85], [4.284, 8.798, 11.68], [3.429, 9.173, 14.539], [4.86, 1.529, 10.473], [7.151, 4.893, 6.113], [1.87, 5.605, 8.428], [2.647, 4.184, 8.439], [4.549, 8.046, 6.451], [10.038, 4.964, 7.424], [7.036, 2.537, 9.641], [6.647, 5.728, 11.001], [6.104, 6.814, 9.958], [0.224, 9.252, 5.649], [7.481, 7.738, 9.778], [6.677, 8.81, 7.564], [5.398, 9.976, 11.987], [1.114, 0.074, 6.101], [10.056, 5.0, 5.793], [2.691, 8.866, 8.354], [0.391, 0.531, 7.469], [0.741, 3.731, 11.792], [3.291, 1.952, 10.362], [0.072, 7.45, 7.768], [1.223, 1.496, 5.32], [10.43, 5.789, 9.99], [1.429, 2.491, 14.154], [8.544, 4.627, 5.289], [2.173, 9.818, 9.586], [0.797, 4.043, 5.313], [2.787, 0.864, 9.243], [3.434, 2.932, 5.604], [6.445, 10.197, 9.503], [5.918, 7.465, 7.082], [4.088, 4.281, 7.703], [10.306, 6.548, 5.311], [8.066, 8.345, 12.357], [8.363, 1.619, 7.654], [0.286, 5.98, 8.449], [9.121, 3.659, 10.269], [2.669, 10.062, 6.154], [6.59, 6.123, 15.253], [9.507, 0.617, 8.277], [7.537, 9.067, 8.909], [5.611, 6.534, 8.374], [2.092, 7.518, 6.141], [8.942, 9.605, 8.382], [4.738, 3.371, 6.507], [7.388, 1.023, 11.552], [9.368, 1.191, 9.883], [7.131, 2.637, 8.044], [1.788, 3.089, 7.566], [9.408, 5.562, 12.287], [5.706, 2.26, 7.277], [6.842, 6.506, 6.145], [6.925, 3.096, 17.057], [3.102, 9.454, 10.865], [8.316, 2.292, 10.773], [8.123, 2.638, 14.024], [4.94, 7.645, 10.764], [5.538, 4.917, 14.92], [0.675, 9.723, 9.915], [2.151, 10.153, 14.829], [0.105, 8.398, 17.238], [1.231, 2.366, 12.488], [10.022, 4.662, 11.131], [1.808, 2.898, 5.929], [3.081, 8.616, 6.789], [9.878, 9.223, 14.668], [2.022, 8.96, 22.707], [7.078, 0.259, 17.078], [5.522, 8.958, 22.703], [7.549, 8.772, 15.743], [3.753, 6.914, 18.695], [2.273, 8.087, 18.508], [3.773, 2.56, 22.269], [8.976, 1.39, 14.647], [3.772, 0.961, 18.625], [3.636, 8.382, 13.122], [3.935, 3.057, 16.302], [3.775, 4.03, 20.878], [7.274, 4.028, 20.887], [0.194, 0.468, 14.484], [2.031, 6.517, 22.652], [2.417, 5.241, 19.127], [0.272, 4.032, 20.891], [7.271, 2.556, 22.274], [0.304, 3.5, 16.854], [5.569, 0.076, 19.121], [9.021, 6.516, 22.659], [3.847, 4.002, 18.355], [0.291, 1.672, 18.45], [8.477, 2.87, 12.452], [8.741, 5.28, 18.807], [1.85, 0.132, 18.937], [2.026, 3.708, 22.699], [7.276, 1.303, 20.688], [5.73, 9.26, 16.61], [3.78, 6.558, 20.693], [0.264, 1.306, 20.693], [2.457, 5.194, 14.819], [5.525, 5.147, 21.175], [0.27, 9.278, 20.894], [7.275, 6.556, 20.697], [8.487, 3.886, 15.015], [3.77, 9.278, 20.887], [9.02, 3.707, 22.707], [8.76, 4.075, 17.033], [2.002, 3.575, 15.711], [3.773, 7.809, 22.28], [1.819, 9.366, 17.044], [0.272, 7.811, 22.287], [9.022, 5.148, 21.183], [2.354, 2.552, 18.309], [5.523, 1.264, 22.639], [7.272, 7.808, 22.283], [3.771, 1.303, 20.688], [9.204, 0.175, 18.896], [7.274, 9.275, 20.889], [5.523, 6.514, 22.653], [8.973, 9.512, 17.165], [0.27, 2.56, 22.277], [5.148, 2.504, 18.736], [5.523, 10.392, 21.17], [0.274, 6.559, 20.702], [9.02, 8.959, 22.711], [2.02, 10.395, 21.176], [5.519, 3.706, 22.7], [7.197, 6.573, 18.581], [0.319, 1.013, 12.528], [5.456, 7.842, 18.079], [3.776, 5.625, 17.118], [2.02, 1.268, 22.644], [9.02, 10.395, 21.177], [7.055, 1.595, 18.544], [2.025, 5.148, 21.177], [7.638, 6.525, 14.108], [9.018, 1.265, 22.65], [0.372, 0.532, 16.722], [5.416, 5.328, 19.094], [4.891, 0.656, 8.385], [7.897, 6.506, 12.146], [7.402, 5.824, 16.65], [3.829, 10.146, 17.159], [10.098, 10.413, 11.111], [0.434, 7.447, 18.937], [8.337, 8.379, 14.116], [6.506, 2.237, 14.282], [8.166, 8.22, 18.371], [5.436, 7.288, 15.44], [5.943, 0.483, 13.697], [4.867, 9.886, 14.84], [3.803, 6.283, 15.402], [5.713, 3.209, 15.625], [2.991, 8.028, 15.668], [8.951, 2.586, 18.445]]}, "structure_after_r2SCAN": {"cell_angstrom": [10.5, 10.5, 28.0], "elements": "O Si O Si O O Si Si O Si O Si O O O O Si O O O O Si Si O O O Si O O O O O Si O O O O Si O O O O Si O O Si Si Si O O O Si O O Si O O O O O O Si Si O O O O O Si Si Si Si O O O O O Hf O Hf O Hf O O O O Hf O O O Hf O O O Hf Hf O O O O O Hf O O O Hf O O O O O Hf Hf Hf Hf Hf Hf O O Hf O O O O Hf Hf O Hf O O Hf O Hf O O O O Hf Hf Hf O O O O Li Ga O O Li Li Ga O O O Li O Ga Ga O O", "tags": "1100011110000011101010000110011010101000100101000000110010011111111111001212111211112212122112111112212212221221121221222122121222221111221212111111111111111111", "positions_angstrom": [[2.703, 1.872, 11.831], [6.072, 0.482, 10.855], [5.775, 4.204, 5.55], [0.482, 7.724, 6.193], [7.397, 4.171, 7.56], [3.01, 3.454, 9.841], [4.308, 8.764, 11.625], [3.45, 9.084, 14.442], [4.866, 1.496, 10.421], [7.151, 4.893, 6.113], [1.87, 5.605, 8.428], [2.647, 4.184, 8.439], [4.549, 8.046, 6.451], [10.038, 4.964, 7.424], [7.044, 2.537, 9.64], [6.704, 5.699, 10.95], [6.133, 6.79, 9.932], [0.224, 9.252, 5.649], [7.498, 7.726, 9.755], [6.677, 8.81, 7.564], [5.429, 9.935, 11.95], [1.114, 0.074, 6.101], [10.056, 5.0, 5.793], [2.691, 8.866, 8.354], [0.391, 0.531, 7.469], [0.782, 3.672, 11.734], [3.301, 1.938, 10.339], [0.072, 7.45, 7.768], [1.223, 1.496, 5.32], [10.428, 5.785, 9.988], [1.442, 2.404, 14.096], [8.544, 4.627, 5.289], [2.174, 9.812, 9.582], [0.797, 4.043, 5.313], [2.758, 0.865, 9.23], [3.434, 2.932, 5.604], [6.452, 10.194, 9.484], [5.918, 7.465, 7.082], [4.088, 4.281, 7.703], [10.306, 6.548, 5.311], [8.318, 8.316, 12.221], [8.363, 1.619, 7.654], [0.286, 5.98, 8.449], [9.174, 3.62, 10.19], [2.669, 10.062, 6.154], [6.586, 6.075, 15.075], [9.507, 0.617, 8.277], [7.537, 9.067, 8.909], [5.611, 6.534, 8.374], [2.092, 7.518, 6.141], [8.942, 9.605, 8.382], [4.738, 3.371, 6.507], [7.404, 0.997, 11.522], [9.38, 1.156, 9.876], [7.131, 2.637, 8.044], [1.788, 3.089, 7.566], [9.448, 5.468, 12.275], [5.706, 2.26, 7.277], [6.842, 6.506, 6.145], [6.95, 3.041, 16.889], [3.138, 9.463, 10.839], [8.352, 2.266, 10.726], [8.167, 2.572, 13.912], [4.966, 7.609, 10.728], [5.562, 4.859, 14.703], [0.682, 9.682, 9.918], [2.167, 10.058, 14.69], [0.121, 8.285, 17.102], [1.257, 2.308, 12.431], [10.059, 4.605, 11.09], [1.808, 2.898, 5.929], [3.081, 8.616, 6.789], [9.874, 9.19, 14.682], [2.055, 8.857, 22.495], [7.117, 0.207, 16.866], [5.555, 8.855, 22.491], [7.539, 8.68, 15.582], [3.763, 6.815, 18.491], [2.28, 7.986, 18.375], [3.806, 2.458, 22.057], [9.009, 1.329, 14.549], [3.801, 0.87, 18.419], [3.669, 8.276, 13.04], [4.019, 2.966, 16.117], [3.808, 3.927, 20.666], [7.308, 3.926, 20.676], [0.231, 0.412, 14.381], [2.064, 6.414, 22.44], [2.46, 5.124, 18.917], [0.305, 3.93, 20.679], [7.305, 2.453, 22.062], [0.3, 3.388, 16.732], [5.597, -0.044, 18.888], [9.055, 6.413, 22.447], [3.932, 3.91, 18.152], [0.298, 1.614, 18.263], [8.557, 2.818, 12.358], [8.795, 5.236, 18.616], [1.887, 0.062, 18.753], [2.059, 3.606, 22.487], [7.309, 1.201, 20.476], [5.761, 9.189, 16.505], [3.814, 6.455, 20.481], [0.298, 1.204, 20.481], [2.44, 5.083, 14.711], [5.558, 5.044, 20.964], [0.303, 9.176, 20.682], [7.308, 6.454, 20.485], [8.51, 3.842, 14.868], [3.804, 9.175, 20.675], [9.053, 3.604, 22.495], [8.784, 4.014, 16.877], [2.045, 3.475, 15.643], [3.807, 7.706, 22.068], [1.817, 9.261, 16.917], [0.305, 7.709, 22.075], [9.055, 5.045, 20.971], [2.398, 2.471, 18.008], [5.557, 1.161, 22.427], [7.306, 7.706, 22.071], [3.804, 1.2, 20.476], [9.228, 0.101, 18.684], [7.308, 9.173, 20.677], [5.557, 6.411, 22.441], [9.01, 9.433, 16.942], [0.304, 2.457, 22.065], [5.193, 2.396, 18.569], [5.556, 10.289, 20.958], [0.308, 6.456, 20.49], [9.053, 8.857, 22.499], [2.054, 10.293, 20.964], [5.553, 3.603, 22.488], [7.219, 6.509, 18.383], [0.346, 0.957, 12.432], [5.473, 7.74, 17.932], [3.82, 5.522, 16.921], [2.054, 1.165, 22.432], [9.054, 10.293, 20.965], [7.1, 1.516, 18.341], [2.058, 5.046, 20.965], [7.61, 6.52, 13.925], [9.052, 1.162, 22.438], [0.408, 0.45, 16.569], [5.456, 5.229, 18.893], [4.907, 0.66, 8.383], [8.007, 6.489, 12.013], [7.41, 5.759, 16.462], [3.83, 10.022, 16.998], [10.028, 10.286, 11.092], [0.446, 7.26, 18.709], [8.399, 8.316, 13.998], [6.554, 2.172, 14.121], [8.153, 8.161, 18.148], [5.424, 7.216, 15.302], [5.988, 0.409, 13.632], [4.883, 9.807, 14.739], [3.809, 6.188, 15.206], [5.761, 3.172, 15.433], [2.985, 7.924, 15.545], [8.962, 2.523, 18.292]]}, "run_times": ["melt and quench of 2 cells with the learned potential PET-MAD, 64 runs (160 atoms): 3,092 to 6,317 s each on 4 vCPUs (AMD EPYC, Intel Xeon).", "r²SCAN relaxation, 128 runs (160 atoms): 94 to 675 s each on 16 vCPUs (AMD EPYC, Intel Xeon).", "HSE06 single point, 4 runs (160 atoms): 408 to 799 s each on 16 vCPUs (AMD EPYC, Intel Xeon)."]}